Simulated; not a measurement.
{"formula": "NaNbO3", "space_group": "Pna2_1", "property": "band gap", "method": {"name": "HSE06, without phonons or spin–orbit coupling, but for the values that name the coupling", "program": "dft", "known_error": "In our tests on 25 oxides of early transition metals to which it gave 2 to 4 eV, HSE06 missed the measured gap, mostly an edge of absorption, by 0.4 eV on average, and was usually too wide."}, "values": {"band_gap_eV": 3.88, "gap_type": "direct", "valence_top_at": "Γ", "conduction_bottom_at": "Γ", "least_direct_gap_eV": 3.88, "band_gap_with_spin_orbit_eV": 3.88}, "measured": ["Measured on NaNbO3 (perovskite, Pbcm): band gap 3.3 eV.", "Measured on NaNbO3 (Pbcm): optical gap 3.5 eV (at an unstated temperature, by electron energy-loss spectroscopy, on a polycrystal).", "Measured on NaNbO3 (Pbcm): smallest direct gap 4.45 eV (295 K, spectroscopic ellipsometry)."], "structure": {"cell": {"a": 5.516, "b": 5.442, "c": 7.889}, "sites": [["Na", "4a", 0.0254, 0.0064, 0], ["Nb", "4a", 0.0085, 0.4973, 0.2492], ["O", "4a", 0.0149, 0.4277, 0.4806], ["O", "4a", 0.2031, 0.7915, 0.2659], ["O", "4a", 0.224, 0.7837, 0.6927]], "relaxed_in": "r²SCAN", "starting_structure": "a calculated one from the Materials Project"}, "ground_state": {"method": "r²SCAN", "program": "dft", "energy_above_hull_meV_per_atom": 0, "band_gap_eV": 2.92, "magnetic_order": "none"}, "notes_on_the_results": {"notes": ["Spin–orbit coupling doesn't change the gap in r²SCAN on this structure, and so is taken not to change HSE06's."]}, "run_times": {"this_property": ["HSE06 single point with band energies (20 atoms, 54 k-points, bands at 8 k-points): 58 s on 16 vCPUs (AMD EPYC).", "r²SCAN+SOC single point with band energies (20 atoms, 36 k-points, with a search for the band edges over many further k-points): 56 s on 16 vCPUs (AMD EPYC).", "Together these used 30 vCPU-minutes.", "Of these, the runs added for a study of the band edges with spin–orbit coupling (methods run: r²SCAN+SOC) used 15 vCPU-minutes.", "A calculation may also rest on runs that weren't added for it."]}}